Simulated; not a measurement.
{"material": "amorphous SiO₂/largely crystalline HfO₂ with an oxide layer of 75% Sn and 25% Nb", "family": "dipole layers between amorphous silica and largely crystalline hafnia", "design": {"dopant": "Sn", "codopant": "Nb", "share": 25}, "added_cations_1e14_per_cm2": {"Nb": 1.81, "Sn": 5.44}, "method": "Learned potentials made this structure. NEP89 quenched the two films, and PET-MAD relaxed them, and then, with every mass set to 25 u, melted the middle of the stack at 5000 K, held it at 3200 K for 4.5 ps, cooled it to 1400 K in 9 ps and then to 100 K, and relaxed it. r²SCAN at 500 eV (PAW, Γ point, dipole correction) then relaxed it for up to 12 steps, towards 0.12 eV/Å. Atoms tagged 0 stayed where the potentials put them, and those tagged 2 moved as one body. The undoped stacks' and crystalline oxides' values were calculated beforehand in the DFT code, with the same PAW files. A threshold shift is the vacuum step of a blank, which is the same stack with a layer of HfO₂, less this stack's.", "check_against_measurements": "This method missed its check: for six elements, differences between mean shifts were 0.32 V off, where 0.25 was allowed and predicting no change gives 0.44. That supports a large change's direction, and not its size. The other quantities are unchecked. No measured shift was compared for Nb. No measured shift was compared for Sn.", "limits": "There is no silicon channel, gate metal or fixed charge, and the layer was put at the interface by hand. The potentials have no explicit long-range electrostatics. PET-MAD's energies favour large dipoles more than r²SCAN's do, so it probably exaggerates differences between layers. The slab's free faces can set its gap. The melt's height is fixed by an assumed volume for each oxide, which the added thickness mostly repeats.", "note": "This is one small glass. Its step scatters from glass to glass by 0.6 to 1.2 V, depending on the layer, so only the mean of many is a prediction. A state's shares are as the DFT code divides it among the atoms, and another division would give other shares.", "zero_of_the_shifts": "The blank only adds HfO₂ to HfO₂, which should shift nothing, yet its vacuum step lies 0.26 ± 0.05 V from that of the stack with no layer, for an unknown cause. So the zero of these shifts is unsure by about that much, and those from the blank were mostly more negative than the measured ones. This layer's mean shift is negative from the blank and positive from the stack with no layer, so the calculation doesn't show which way it moves a threshold.", "threshold_shift_of_all_cells_V": {"mean": -0.129, "standard_error": 0.076, "cells": 112, "mean_from_the_stack_with_no_layer": 0.129}, "r2SCAN": {"vacuum_step_hafnia_less_silica_eV": -0.91, "slab_gap_eV": 2.96, "highest_filled_state_shares": {"O": 0.95, "Si": 0.0, "Hf": 0.05, "Sn": 0.0, "Nb": 0.0}, "lowest_empty_state_shares": {"O": 0.56, "Si": 0.03, "Hf": 0.08, "Sn": 0.29, "Nb": 0.03}, "threshold_shift_V": -0.429, "largest_force_left_eV_per_angstrom": 0.081, "dopants": {"Nb": {"effective_coordination_number": 4.48, "oxygen_bond_angstrom": 1.893, "share_of_its_oxygens_on_Si": 0.38, "share_of_its_oxygens_on_Hf": 0.38}, "Sn": {"effective_coordination_number": 4.72, "oxygen_bond_angstrom": 2.019, "share_of_its_oxygens_on_Si": 0.38, "share_of_its_oxygens_on_Hf": 0.58}}, "Si_O_Si_bridges": 41, "oxygens_on_one_Si": 14, "O_O_bonds": 0}, "structure_from_the_learned_potentials": {"cell_angstrom": [10.5, 10.5, 30.0], "elements": "O Si O O O O Si O O O Si O O O Si O O Si O Si O Si O O O Si O Si Si O Si Si O O O O Si O O O O O Si O O O O O Si Si Si Si O O O O O O O O Si O O Si Si Si O O Si O Si O Hf O O O Hf Hf Hf O O O Hf Hf O O O Hf Hf O O Hf O O O O Hf O O Hf Hf Hf O O O O O O Hf O Hf O O O O O Hf O Hf Hf O Hf O Hf O O O O O O Hf O Hf O O O O O Hf Hf O O O O O O O O O Sn O O O Sn O Nb O O Sn O Sn Sn O Sn Nb O O O O", "tags": "1010111101100101101110101000101111011100001000010010101001000001011011002222222111221221121211111221122211222111212121212121212122112212121112111111111111111111111111111", "positions_angstrom": [[4.098, 4.615, 15.044], [9.276, 6.598, 9.004], [9.881, 8.491, 11.096], [2.996, 5.014, 5.287], [4.709, 0.319, 13.533], [0.573, 4.086, 15.159], [9.994, 3.116, 14.439], [0.077, 9.968, 15.492], [1.563, 6.036, 7.018], [8.202, 6.502, 10.327], [10.11, 10.058, 11.313], [9.256, 2.443, 7.571], [2.486, 1.594, 9.011], [6.398, 0.431, 11.369], [8.118, 1.306, 7.46], [8.924, 0.444, 10.687], [3.806, 9.236, 11.773], [5.619, 5.34, 8.558], [3.114, 1.22, 11.616], [1.928, 1.393, 10.515], [7.829, 4.753, 16.536], [3.418, 9.474, 7.541], [1.071, 2.659, 11.101], [8.483, 7.932, 8.486], [5.467, 6.838, 14.549], [4.455, 5.193, 5.99], [5.246, 6.572, 5.627], [1.819, 4.564, 6.354], [6.245, 0.319, 12.993], [4.248, 5.209, 7.648], [3.371, 0.011, 12.661], [0.945, 4.102, 10.37], [1.561, 6.793, 12.339], [10.242, 5.124, 10.793], [0.328, 7.123, 8.95], [5.736, 8.256, 10.155], [0.597, 0.123, 14.126], [2.346, 4.886, 10.614], [0.644, 3.569, 8.858], [4.739, 2.2, 7.704], [10.146, 8.079, 6.576], [4.772, 8.794, 6.965], [6.579, 6.903, 10.605], [6.522, 4.073, 8.039], [7.016, 1.912, 6.426], [3.622, 9.763, 9.144], [6.17, 6.789, 8.086], [7.537, 2.764, 10.99], [5.922, 2.996, 6.948], [5.887, 7.631, 6.712], [7.534, 1.227, 10.471], [8.675, 8.676, 7.06], [8.732, 2.669, 15.295], [8.685, 10.321, 7.109], [0.992, 0.062, 10.618], [0.257, 4.085, 6.251], [2.465, 3.141, 6.876], [6.578, 7.031, 12.198], [2.119, 8.528, 7.394], [7.323, 1.287, 8.875], [10.026, 3.853, 7.705], [3.101, 0.407, 6.808], [5.366, 3.873, 5.688], [4.143, 8.66, 10.304], [0.922, 7.451, 7.457], [4.886, 5.428, 13.879], [5.731, 5.549, 10.153], [9.201, 5.213, 8.105], [2.813, 6.183, 11.494], [3.345, 7.232, 10.346], [3.167, 1.871, 7.556], [7.318, 8.254, 6.222], [9.795, 2.437, 23.184], [8.44, 9.44, 24.644], [3.189, 5.936, 24.654], [8.439, 5.936, 24.645], [9.808, 5.935, 23.177], [7.138, 4.184, 24.283], [9.807, 9.438, 23.175], [9.605, 6.009, 21.068], [4.121, 7.817, 19.153], [6.929, 1.583, 13.699], [1.893, 7.686, 24.284], [7.144, 7.687, 24.275], [3.555, 9.34, 16.206], [8.381, 0.7, 22.694], [5.99, 2.439, 24.712], [1.279, 5.799, 18.191], [9.234, 7.708, 19.963], [3.131, 4.179, 22.703], [6.86, 7.858, 20.024], [1.885, 0.688, 24.291], [6.808, 4.581, 20.461], [4.436, 9.567, 21.091], [3.232, 1.577, 15.875], [6.865, 0.433, 19.873], [5.701, 9.4, 19.524], [0.737, 2.437, 24.713], [5.66, 4.184, 22.899], [7.615, 2.675, 16.97], [3.36, 4.081, 20.547], [4.555, 5.937, 23.181], [0.412, 4.184, 22.901], [6.0, 5.942, 24.704], [0.411, 1.707, 17.161], [8.481, 2.847, 18.768], [3.144, 7.689, 22.699], [5.659, 0.691, 22.899], [4.543, 2.438, 23.19], [9.982, 0.514, 19.116], [3.096, 0.677, 20.565], [4.454, 5.92, 21.094], [6.001, 9.435, 24.705], [2.968, 6.323, 17.1], [5.67, 7.688, 22.887], [4.293, 2.354, 21.108], [7.138, 0.69, 24.282], [5.65, 6.198, 17.455], [4.555, 9.438, 23.183], [4.51, 0.465, 16.848], [3.181, 2.44, 24.672], [2.62, 7.727, 20.538], [8.382, 4.178, 22.695], [8.703, 4.356, 20.365], [0.748, 5.94, 24.708], [2.394, 3.904, 17.463], [3.189, 9.44, 24.655], [5.591, 2.696, 16.921], [0.411, 0.691, 22.9], [3.13, 0.7, 22.704], [5.879, 6.053, 19.625], [1.914, 9.57, 20.531], [1.886, 4.184, 24.29], [8.432, 2.439, 24.663], [0.74, 7.48, 19.337], [0.422, 7.687, 22.89], [5.752, 9.277, 17.494], [8.395, 7.689, 22.69], [8.601, 0.689, 20.598], [9.581, 10.253, 17.223], [9.373, 9.399, 21.048], [0.747, 9.434, 24.706], [2.172, 5.662, 20.055], [8.209, 6.054, 18.908], [0.022, 4.384, 18.995], [3.934, 5.744, 12.598], [9.381, 3.72, 13.072], [10.082, 10.324, 12.916], [6.216, 4.594, 13.432], [4.364, 4.477, 17.017], [7.752, 7.626, 15.729], [4.065, 0.445, 18.761], [0.566, 1.791, 14.302], [7.476, 3.261, 12.875], [1.963, 2.383, 20.026], [7.178, 7.628, 13.91], [9.596, 2.496, 21.004], [6.959, 9.452, 13.563], [0.207, 2.421, 19.03], [9.006, 8.512, 18.067], [1.708, 2.711, 16.021], [4.368, 7.76, 17.035], [4.572, 4.432, 19.004], [10.141, 6.748, 11.953], [8.458, 6.389, 17.016], [10.273, 6.273, 16.879], [8.907, 6.919, 13.45], [7.935, 0.686, 16.94], [2.102, 10.253, 13.631]]}, "structure_after_r2SCAN": {"cell_angstrom": [10.5, 10.5, 30.0], "elements": "O Si O O O O Si O O O Si O O O Si O O Si O Si O Si O O O Si O Si Si O Si Si O O O O Si O O O O O Si O O O O O Si Si Si Si O O O O O O O O Si O O Si Si Si O O Si O Si O Hf O O O Hf Hf Hf O O O Hf Hf O O O Hf Hf O O Hf O O O O Hf O O Hf Hf Hf O O O O O O Hf O Hf O O O O O Hf O Hf Hf O Hf O Hf O O O O O O Hf O Hf O O O O O Hf Hf O O O O O O O O O Sn O O O Sn O Nb O O Sn O Sn Sn O Sn Nb O O O O", "tags": "1010111101100101101110101000101111011100001000010010101001000001011011002222222111221221121211111221122211222111212121212121212122112212121112111111111111111111111111111", "positions_angstrom": [[4.23, 4.735, 15.04], [9.276, 6.598, 9.004], [10.02, 8.518, 11.293], [2.996, 5.014, 5.287], [4.875, 0.486, 13.475], [0.911, 4.462, 14.925], [10.329, 3.456, 14.259], [0.381, 10.34, 15.486], [1.563, 6.036, 7.018], [8.224, 6.519, 10.317], [10.218, 10.104, 11.37], [9.256, 2.443, 7.571], [2.486, 1.594, 9.011], [6.514, 0.49, 11.349], [8.118, 1.306, 7.46], [9.025, 0.375, 10.609], [3.907, 9.332, 11.773], [5.619, 5.34, 8.558], [3.257, 1.34, 11.547], [1.992, 1.436, 10.529], [8.407, 5.21, 16.525], [3.418, 9.474, 7.541], [1.123, 2.701, 11.099], [8.483, 7.932, 8.486], [5.723, 6.788, 14.538], [4.455, 5.193, 5.99], [5.246, 6.572, 5.627], [1.819, 4.564, 6.354], [6.417, 0.389, 12.968], [4.248, 5.209, 7.648], [3.541, 0.159, 12.614], [1.005, 4.134, 10.341], [1.662, 6.682, 12.415], [10.338, 5.229, 10.668], [0.328, 7.123, 8.95], [5.763, 8.267, 10.147], [0.801, 0.445, 14.069], [2.434, 4.88, 10.599], [0.644, 3.569, 8.858], [4.739, 2.2, 7.704], [10.146, 8.079, 6.576], [4.772, 8.794, 6.965], [6.61, 6.914, 10.597], [6.522, 4.073, 8.039], [7.016, 1.912, 6.426], [3.622, 9.763, 9.144], [6.17, 6.789, 8.086], [7.81, 2.746, 11.073], [5.922, 2.996, 6.948], [5.887, 7.631, 6.712], [7.67, 1.252, 10.465], [8.675, 8.676, 7.06], [8.916, 3.144, 15.012], [8.685, 10.321, 7.109], [1.109, 0.079, 10.674], [0.257, 4.085, 6.251], [2.465, 3.141, 6.876], [6.666, 7.061, 12.187], [2.119, 8.528, 7.394], [7.323, 1.287, 8.875], [10.026, 3.853, 7.705], [3.101, 0.407, 6.808], [5.366, 3.873, 5.688], [4.181, 8.693, 10.317], [0.922, 7.451, 7.457], [5.078, 5.426, 13.812], [5.744, 5.565, 10.151], [9.201, 5.213, 8.105], [2.908, 6.16, 11.51], [3.368, 7.276, 10.402], [3.167, 1.871, 7.556], [7.318, 8.254, 6.222], [10.356, 2.98, 23.112], [9.001, 9.983, 24.573], [3.75, 6.479, 24.583], [9.0, 6.479, 24.574], [10.369, 6.478, 23.106], [7.699, 4.727, 24.212], [10.368, 9.981, 23.104], [10.109, 6.528, 20.999], [4.596, 8.346, 19.098], [7.195, 1.576, 13.715], [2.454, 8.229, 24.213], [7.706, 8.23, 24.204], [3.982, 9.786, 16.18], [8.942, 1.243, 22.622], [6.551, 2.982, 24.641], [1.722, 6.353, 18.155], [9.674, 8.22, 19.944], [3.692, 4.722, 22.632], [7.338, 8.357, 19.965], [2.446, 1.231, 24.22], [7.304, 5.072, 20.379], [5.003, 10.134, 21.016], [3.585, 1.983, 15.849], [7.45, 0.901, 19.784], [6.229, 9.925, 19.433], [1.298, 2.98, 24.642], [6.221, 4.727, 22.828], [8.046, 3.192, 16.925], [3.829, 4.592, 20.508], [5.116, 6.48, 23.11], [0.973, 4.727, 22.829], [6.561, 6.485, 24.632], [0.788, 2.317, 17.0], [8.966, 3.355, 18.708], [3.705, 8.232, 22.628], [6.22, 1.234, 22.828], [5.104, 2.981, 23.119], [10.53, 1.05, 19.026], [3.627, 1.2, 20.502], [4.967, 6.451, 21.022], [6.562, 9.978, 24.634], [3.449, 6.777, 17.047], [6.231, 8.231, 22.816], [4.804, 2.892, 21.033], [7.699, 1.232, 24.211], [6.095, 6.658, 17.396], [5.116, 9.981, 23.112], [4.948, 0.936, 16.765], [3.742, 2.982, 24.601], [3.122, 8.244, 20.504], [8.943, 4.721, 22.624], [9.207, 4.862, 20.307], [1.309, 6.483, 24.636], [2.761, 4.392, 17.412], [3.75, 9.983, 24.584], [6.036, 3.218, 16.868], [0.972, 1.234, 22.829], [3.691, 1.243, 22.633], [6.374, 6.537, 19.553], [2.452, 10.092, 20.497], [2.448, 4.727, 24.219], [8.993, 2.982, 24.592], [1.196, 8.015, 19.281], [0.983, 8.23, 22.819], [6.221, 9.773, 17.4], [8.956, 8.232, 22.619], [9.161, 1.223, 20.535], [9.99, 10.743, 17.206], [9.92, 9.937, 20.965], [1.308, 9.977, 24.635], [2.664, 6.196, 19.99], [8.696, 6.56, 18.848], [0.494, 4.925, 18.931], [4.089, 5.75, 12.564], [9.688, 3.985, 12.864], [10.214, 10.58, 12.931], [6.344, 4.505, 13.383], [4.743, 4.97, 16.987], [8.003, 7.949, 15.664], [4.581, 0.956, 18.688], [0.815, 2.106, 14.189], [7.805, 3.288, 12.978], [2.465, 2.906, 19.938], [7.335, 7.67, 13.88], [10.155, 3.03, 20.929], [7.052, 9.475, 13.487], [0.721, 2.966, 18.9], [9.407, 8.995, 18.011], [2.164, 3.264, 15.872], [4.823, 8.243, 17.035], [5.029, 4.923, 18.953], [10.256, 6.704, 11.993], [8.947, 6.898, 16.96], [10.764, 6.828, 16.784], [9.006, 6.827, 13.476], [8.381, 1.221, 16.883], [2.274, 10.474, 13.594]]}, "run_times": ["melt and quench of 2 cells with the learned potential PET-MAD, 64 runs (169 atoms): 3,264 to 5,570 s each on 4 vCPUs (AMD EPYC, Intel Xeon).", "r²SCAN relaxation, 126 runs (169 atoms): 157 to 1,310 s each on 16 vCPUs (AMD EPYC, Intel Xeon).", "HSE06 single point, 3 runs (169 atoms): 434 to 859 s each on 16 vCPUs (AMD EPYC, Intel Xeon)."]}